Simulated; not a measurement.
{"formula": "CdGa4As4Se", "space_group": "R3m", "property": "self-trapping of a carrier as a small polaron", "of": {"carrier": "hole"}, "method": {"name": "r²SCAN supercell at one k-point, searched from several distortions in PBEsol, with the carrier's self-interaction avoided by taking its energy from an orbital of the distorted, neutral cell and its forces from a run with a twentieth of it", "program": "VASP 6.6.1, with our DFT code for the permittivities", "known_error": "In 34 cases in oxides and halides, of which only three were free holes, it agreed with measurement on whether a carrier traps itself."}, "notes": ["Only a few of the crystal's bonds and sites were distorted, so a trap elsewhere isn't ruled out."], "structure": {"cell": {"a": 4.042, "c": 50.452}, "sites": [["Cd", "3a", 0, 0, 0], ["Ga", "3a", 0, 0, 0.1964], ["Ga", "3a", 0, 0, 0.4004], ["Ga", "3a", 0, 0, 0.5941], ["Ga", "3a", 0, 0, 0.7984], ["As", "3a", 0, 0, 0.0513], ["As", "3a", 0, 0, 0.2453], ["As", "3a", 0, 0, 0.4493], ["As", "3a", 0, 0, 0.8473], ["Se", "3a", 0, 0, 0.6422]], "relaxed_in": "r²SCAN", "starting_structure": "a calculated one from the Materials Project"}, "values": {"trapping_energy_eV": 0.0}, "ground_state": {"method": "r²SCAN", "program": "our DFT code", "energy_above_hull_meV_per_atom": 24, "magnetic_order": "none"}, "notes_on_the_results": {"notes": ["The supercell has 70 atoms, and its images lie 10.7 Å apart. In that cell, at one mean-value k-point, away from Γ, VASP relaxed five starting distortions with PBEsol, in which none bound the hole, and then the likeliest of them with r²SCAN. In r²SCAN, at that k-point, the undistorted cell's highest filled orbital is 64% on As, 24% on Ga and 9% on Se, counting only what lies within spheres about the atoms.", "No self-trapped hole was found. From the likeliest starting structure it spread too far to count as localised in both functionals, even when the forces that it exerts on the atoms were artificially increased. So the trapping energy is given as 0. A large polaron, wider than the cell, isn't ruled out.", "A starting distortion around a single atom was calculated for As, Ga and Se, and for no other element. A lower state may have been missed, since the starting structures covered two of the four sites of As and one of the four sites of Ga.", "The remaining notes are on the crystal's structure and ground state.", "At its size, the gap in r²SCAN is typically 20 to 40% too narrow, by our tests, and can be under half the real one."]}, "run_times": {"this_property": ["Our DFT code, r²SCAN single point (10 atoms, 49 k-points): 10 s on 4 vCPUs (AMD EPYC).", "Our DFT code, r²SCAN DFPT Γ-point phonons, permittivity and Born charges with their ground state (10 atoms, 196 k-points, further k-points of its own for the field's response): 2.5 min on 16 vCPUs (AMD EPYC)."]}}